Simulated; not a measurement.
{"formula": "SnGe2As4", "space_group": "P-42m", "property": "spin–orbit splittings at the band edges", "method": {"name": "r²SCAN with spin–orbit coupling", "program": "dft", "known_error": "In our tests on 11 semiconductors with no atom heavier than tellurium, r²SCAN's split-off energies were typically 5% under the measured ones (in Carrier and Wei, arXiv:cond-mat/0403409), while its gaps are usually too narrow, and its spin splittings have had only one test against measurement (Sakano et al., arXiv:1205.3005)."}, "notes": ["The bands, and so the gap, were made self-consistent with spin–orbit coupling, with no atom moved."], "caution": "Some of these results are doubtful; see the notes after them.", "values": {"r²SCAN_gap_without_the_coupling_eV": 0.26, "r²SCAN_gap_with_the_coupling_eV": 0.24, "valence_top_at": "Γ", "conduction_bottom_at": "Γ", "valence_spin_splitting_meV": 0, "valence_spin_splitting_coefficient_α_eV_Å": 0.15, "conduction_spin_splitting_meV": 0, "conduction_spin_splitting_coefficient_α_eV_Å": 0.21}, "structure": {"cell": {"a": 5.508, "c": 5.667}, "sites": [["Sn", "1a", 0, 0, 0], ["Ge", "2f", 0.5, 0, 0.5], ["As", "4n", 0.2896, 0.2896, 0.2353]], "relaxed_in": "r²SCAN+rVV10", "starting_structure": "a calculated one from the Alexandria database"}, "ground_state": {"method": "r²SCAN+rVV10", "program": "dft", "energy_above_hull_meV_per_atom": 54, "magnetic_order": "none"}, "notes_on_the_results": {"notes": ["r²SCAN's gap with the coupling, 0.24 eV, is well under HSE06's with spin–orbit coupling, 0.45, which can make the spin splittings many times too large.", "Without the coupling, the valence edge at Γ has three levels within 264 meV. With it, the second pair of levels there lies 206 meV lower than the first, and the third 415 meV lower. The closest fit to one threefold level has a split-off energy of 252 meV. That doesn't count as a value, since the coupling may have carried them past the other edge.", "Without the coupling, the conduction edge isn't a threefold level that lies clear of the other bands, so it gets no split-off energy.", "Spins at the valence edge: the band's two branches lie within 1 meV of each other. Near Γ they part by 2αk, with a linear coefficient α of 0.15 eV Å across [0 0 1] and next to nothing along it. The spins turn the opposite way to k as k goes round the point, in Dresselhaus's pattern. Their component along any one axis makes up at most 50% of their squared length, with each direction of k weighted by its splitting squared. Rashba's pattern makes up 0% of the spins' squared length, with the same weights.", "Spins at the conduction edge: the band's two branches lie within 1 meV of each other. Near Γ they part by 2αk, with a linear coefficient α of 0.21 eV Å across [0 0 1] and next to nothing along it. The spins turn the opposite way to k as k goes round the point, in Dresselhaus's pattern. Their component along any one axis makes up at most 50% of their squared length, with each direction of k weighted by its splitting squared. Rashba's pattern makes up 0% of the spins' squared length, with the same weights.", "The remaining notes are on the crystal's structure and ground state.", "In r²SCAN+rVV10, a gap as narrow as this crystal's is often half the real one, or less."]}, "run_times": {"this_property": ["r²SCAN single point, 2 runs (7 atoms): 7 s (48 k-points) and 13 s (250 k-points) on 4 vCPUs (AMD EPYC).", "r²SCAN single point with band energies, 2 runs (7 atoms, 128 k-points): 8 s (bands at 12 k-points) and 17 s (bands at 88 k-points) on 4 vCPUs (AMD EPYC).", "r²SCAN+SOC single point with band energies (7 atoms, 5×5×5 k-mesh, with a search for the band edges over many further k-points): 18 s on 16 vCPUs (AMD EPYC).", "Together these used 7.8 vCPU-minutes."]}}